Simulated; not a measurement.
{"formula": "CaIr12B6", "space_group": "R-3m", "property": "orbital make-up of the electronic states", "method": {"name": "r²SCAN, with Löwdin's projections of the states", "program": "our DFT code", "known_error": "In our tests on 61 crystals, our DFT code and VASP agreed within 0.05 eV on a centre and 1 point on a share nine times in ten, but another choice of orbitals often changes a share by 10 to 60% of itself, and typically moves a centre by 0.1 eV, or by 0.3 for an early metal's d and 0.7 for a metal's p."}, "notes": ["Our DFT code projects the states on free atoms' orbitals, made orthogonal by Löwdin's method, and our own script averages over energy, so counts and shares are approximate.", "A shell's centre is the mean energy of the middle 80% of its filled states, over all its element's atoms, and its marks are the means around their 10% and 90% points. Its count includes its share of the bonds, so a formally empty shell has one too.", "Energies are from the Fermi level, and states are counted down to −12 eV, or −17 for B 2p. A shell may have gaps between its marks, so its centre is a mean and needn't be a level. Weight in a distant band can pull a mark far out, and the centre too.", "Densities of states are of both spins, and are converged to about 5%, except beside narrow peaks and in dips. Those at the Fermi level are averaged over about 0.1 eV, so beside a steep edge they take in its tail.", "The rest of the states lies in shells that aren't named, such as most elements' outer s, or in no orbital, as between the atoms. Most metals' empty p shells aren't projected on, so their neighbours' counts and shares take in part of that weight.", "The empty d shell of Ca is projected on for the shares, and not for the counts.", "The d shell of Ca is wide enough to take in part of the neighbours' states, so its weight at the Fermi level can be too high.", "These states are calculated without spin–orbit coupling, which would split Ir 5d."], "values": {"filled_shells": {"Ir 5d": {"electrons_per_atom": 7.8, "centre_eV": -3.88, "lower_mark_eV": -7.3, "upper_mark_eV": -1.0}, "B 2p": {"electrons_per_atom": 2.6, "centre_eV": -5.46, "lower_mark_eV": -8.3, "upper_mark_eV": -2.1}}, "states_at_the_fermi_level_per_eV_per_atom": 0.67, "mean_states_per_eV_per_atom_in_ranges_from_the_fermi_level": {"−1.5 to 0 eV": 0.64, "−0.3 to 0 eV": 0.62, "0 to 0.3 eV": 0.58, "0 to 1.5 eV": 0.46}, "shares_at_the_fermi_level_percent": {"Ir 5d": 87, "B 2p": 5, "Ca 3d": 1, "the rest": 7}, "states_at_the_fermi_level_per_eV_per_atom_of_its_element": {"Ca 3d": 0.17, "Ir 5d": 0.91, "B 2p": 0.1}}, "structure": {"cell": {"a": 10.211, "c": 8.154}, "sites": [["Ca", "3a", 0, 0, 0], ["Ir", "18g", 0.3648, 0, 0.5], ["Ir", "18h", 0.0878, 0.9122, 0.3598], ["B", "18h", 0.1459, 0.8541, 0.6247]], "relaxed_in": "r²SCAN", "starting_structure": "a calculated one from the Alexandria database"}, "ground_state": {"method": "r²SCAN", "program": "our DFT code", "energy_above_hull_meV_per_atom": 77, "magnetic_order": "none"}, "notes_on_the_results": {"notes": ["Within 1.5 eV of the Fermi level the density of states, per eV and atom and averaged over about 0.1 eV, is highest (1.03) at −1.45 eV. Within 1.5 eV of the Fermi level it is lowest (0.36) at +0.75 eV."]}, "run_times": {"this_property": ["Our DFT code, r²SCAN single point with density of states, 2 runs (19 atoms, 6×6×6 k-mesh, 11×11×11 k-mesh for the density of states): 29 to 44 s each on 16 vCPUs (Intel Xeon).", "Of these, the runs added for the analysis of the shells (methods run: r²SCAN) used 7.7 vCPU-minutes.", "Of these, the runs added for the analysis of the Fermi level (methods run: r²SCAN) used 12 vCPU-minutes.", "A calculation may also rest on runs that weren't added for it."]}}